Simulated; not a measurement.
{"material": "amorphous La₂Hf₂O₇", "defect": "Co in place of Hf", "method": "These results are calculated by density functional theory, in the hybrid HSE06 unless a key names another functional. The film is modelled by 6 periodic cells, with no surface, which were chosen from 8 for a low energy and a wide gap. First the learned potential PET-MAD-S 1.6 quenched them from the melt at about 80 K/ps, with springs to keep hot anions from pairing. r²SCAN then aged each by keeping whichever of over 100 local disturbances lowered it, and r²SCAN+rVV10 relaxed it to zero stress. Plain r²SCAN then relaxed its atoms once more. Each site is a random Hf atom of a cell. The film only relaxes about the defect, and isn't melted or annealed with it, so an impurity that was there during growth may be bonded otherwise. Our plane-wave PAW DFT code relaxed each charge at fixed volume and spin, first in r²SCAN (500 eV) from distorted starts and from the neighbouring charges' structures, and then in HSE06 (450 eV) from the best of those, at Γ. Spin–orbit coupling and zero-point motion are left out. Charged cells have Kumagai and Oba's correction, and vertical levels that of Gake et al., both in our own code, with the film's dielectric constants from perturbation theory in r²SCAN, at Γ in one to three of its cells.", "known_error": "In our tests, mostly on vacancies, H and main-group guests in oxides and nitrides, a site's thermodynamic level in HSE06 moved by 0.05 eV in VASP at the same structures (root mean square), by 0.2 in a cell four times as large, and by 0.2 with 60% more starts, which moved a mean of six sites by 0.1. Most hardly moved, and a few by 1 eV or more. Those starts moved HSE06's vertical levels by 0.4 eV, and formation energies in both HSE06 and r²SCAN by 0.2, apart from two sites in Si₃N₄. Where we compared them, HSE06's gaps of such cells lay from about 1.5 eV under measured ones (SiO₂ and AlN) to about 1 over (Nb₂O₅), so whether a level near an edge is in a real film's gap isn't settled.", "check_against_measurements": "In HSE06, eleven vertical levels in amorphous oxides were 0.9 eV from measured absorption, photoemission and detrapping energies (root mean square), which misses our bar of 0.6, though an absorption also has the attraction that these leave out. The error in a change was 1.2 eV, against 2.1 for predicting none. HSE06's thermodynamic levels in two silicate glasses failed against redox potentials in melts: under 80% of pairs were in order, and changes were worse than predicting none. A melt compensates each charge and these cells don't, and the errors follow the defect's charge, by about 1 eV for each unit.", "definitions": "A level is the Fermi level at which two relaxed charges are equal in energy, whatever barrier lies between them. A vertical level keeps the atoms of its first charge, and has no attraction between electron and hole. Each method's edges are its own highest filled and lowest empty levels of the same cell with nothing added. They can be tail states, and they and the film's own traps can lie on the miscoordinated atoms that a fast quench leaves. U is the level at which a charge gains an electron less that at which it loses one. It is given only at sites where every carrier is on or beside the defect, and the spin on the Co changes in both steps with no bond between anions made or broken, so its mean needn't be the difference of the mean levels. A carrier counts as spread if under about half of it lies in a sphere of 15 atoms' volume. So small a cell can't hold a shallow, hydrogen-like state. A state with no unpaired electron is spin-restricted. Each method has its own state of each charge, which is the lowest that it found, except that one with a spread carrier has to be 0.7 eV lower to count, and one with a carrier trapped elsewhere 0.5 eV. Charges that weren't tried can be lower, as the film itself can trap further carriers. A bond is any contact within 0.45 Å of the covalent radii's sum that no third atom bridges at over 80°. Formation energies have the Fermi level at the method's own valence edge, and exchange atoms with fcc Co and hcp Hf. They leave out what the glass itself gained, where undoing the defect shows a gain. If the Co held all the change, its formal valence would be the charge plus 4. An atom's spin or share is that in its Voronoi cell.", "charges_tried": ["+1", "0", "−1", "−2", "−3"], "site": "6 of 6", "place_angstrom": [0.5, 5.85, 0.44], "bonds_of_the_Hf_that_was_there_in_r2scan": "O at 1.99, O at 2.12, O at 2.12, O at 2.21, O at 2.22, O at 2.27, O at 2.30 Å", "the_host_cells_atoms_by_number_of_bonds_in_r2scan": {"Hf": {"5": 4, "6": 14, "7": 2}, "La": {"6": 4, "7": 9, "8": 5, "9": 2}, "O": {"2": 1, "3": 21, "4": 42, "5": 6}}, "structure_before_relaxing_made_from_the_r2scan_host": {"lattice_angstrom": [[11.973, 0.012, -0.016], [0.012, 11.508, 0.212], [-0.016, 0.212, 11.864]], "positions_angstrom": {"Hf1": [10.9, 8.78, 0.99], "Hf2": [3.92, 0.86, 1.84], "Hf3": [9.45, 5.46, 1.8], "Hf4": [9.27, 10.2, 3.89], "Hf5": [8.65, 1.18, 5.83], "Hf6": [4.25, 6.59, 11.87], "Hf7": [7.17, 8.14, 1.82], "Hf8": [6.09, 4.37, 1.38], "Hf9": [9.15, 7.22, 5.05], "Hf10": [11.03, 8.84, 9.64], "Hf11": [0.16, 7.12, 3.67], "Hf12": [0.61, 10.91, 2.6], "Hf13": [4.72, 2.57, 11.09], "Hf14": [8.32, 10.14, 11.08], "Hf15": [2.32, 0.95, 8.49], "Hf16": [7.51, 0.7, 1.78], "Hf17": [5.43, 7.11, 8.13], "Hf18": [10.63, 4.83, 9.7], "Hf19": [2.55, 6.43, 5.72], "La20": [7.87, 6.75, 10.68], "La21": [3.52, 3.91, 7.59], "La22": [8.17, 9.4, 7.57], "La23": [10.73, 2.1, 3.0], "La24": [4.81, 10.02, 10.86], "La25": [6.11, 0.85, 8.06], "La26": [2.03, 1.14, 5.18], "La27": [2.38, 4.13, 2.82], "La28": [5.77, 9.95, 4.69], "La29": [3.11, 8.36, 2.64], "La30": [7.88, 4.62, 7.47], "La31": [3.19, 9.53, 7.08], "La32": [0.95, 2.59, 11.42], "La33": [10.92, 1.36, 8.3], "La34": [1.48, 6.65, 9.14], "La35": [11.65, 9.63, 6.37], "La36": [8.36, 2.73, 11.12], "La37": [5.54, 2.18, 4.71], "La38": [11.76, 4.17, 5.85], "La39": [5.72, 6.07, 4.36], "O40": [1.28, 5.56, 4.44], "O41": [7.33, 2.75, 6.08], "O42": [3.36, 7.13, 7.6], "O43": [3.71, 10.76, 5.29], "O44": [0.57, 4.78, 10.4], "O45": [0.65, 4.05, 1.26], "O46": [6.18, 4.0, 3.33], "O47": [9.81, 8.0, 6.74], "O48": [10.39, 4.13, 7.82], "O49": [10.37, 5.54, 11.78], "O50": [1.6, 6.52, 2.13], "O51": [5.59, 8.24, 2.98], "O52": [10.62, 2.73, 10.26], "O53": [3.95, 7.62, 4.88], "O54": [0.37, 1.1, 1.44], "O55": [0.27, 11.3, 4.45], "O56": [4.21, 1.91, 6.73], "O57": [7.97, 4.56, 0.73], "O58": [7.68, 6.02, 5.65], "O59": [5.67, 0.47, 2.84], "O60": [3.89, 11.07, 8.88], "O61": [7.95, 8.91, 4.85], "O62": [5.5, 5.18, 7.59], "O63": [4.57, 0.56, 11.78], "O64": [6.98, 10.54, 9.57], "O65": [6.76, 0.09, 5.89], "O66": [8.96, 8.67, 9.75], "O67": [10.04, 4.19, 3.05], "O68": [8.24, 6.74, 2.93], "O69": [0.88, 0.83, 9.75], "O70": [9.0, 8.17, 0.66], "O71": [8.63, 1.03, 7.84], "O72": [10.56, 8.61, 4.11], "O73": [3.9, 8.3, 0.52], "O74": [3.51, 2.04, 3.46], "O75": [5.0, 4.6, 11.41], "O76": [1.57, 5.28, 7.17], "O77": [6.25, 2.41, 9.78], "O78": [0.03, 8.04, 11.41], "O79": [7.87, 0.39, 11.73], "O80": [1.45, 2.37, 7.29], "O81": [3.27, 2.47, 9.64], "O82": [7.38, 6.99, 8.41], "O83": [0.79, 8.71, 8.48], "O84": [0.81, 2.84, 4.17], "O85": [2.38, 6.3, 11.37], "O86": [0.66, 8.92, 2.25], "O87": [4.34, 5.53, 1.93], "O88": [7.73, 10.12, 2.48], "O89": [8.55, 4.74, 9.77], "O90": [3.21, 2.45, 0.76], "O91": [10.98, 6.78, 9.23], "O92": [10.46, 10.18, 11.24], "O93": [8.55, 0.73, 3.67], "O94": [9.59, 10.79, 5.82], "O95": [1.53, 11.2, 7.26], "O96": [5.04, 7.38, 10.07], "O97": [10.53, 10.5, 2.21], "O98": [6.37, 6.52, 0.77], "O99": [2.69, 10.86, 2.4], "O100": [8.95, 1.99, 1.43], "O101": [11.03, 6.82, 1.89], "O102": [10.78, 6.1, 4.76], "O103": [10.59, 10.38, 8.38], "O104": [6.18, 2.34, 0.9], "O105": [5.63, 8.85, 7.11], "O106": [10.41, 2.08, 5.74], "O107": [6.72, 9.26, 11.9], "O108": [1.3, 8.08, 5.16], "O109": [3.8, 4.85, 5.26], "Co110": [0.5, 5.85, 0.44]}}, "gap_in_hse06_ev": 5.37, "gap_in_r2scan_ev": 4.3, "levels": [{"charges": "+1/0", "above_valence_edge_in_hse06_ev": 1.6, "below_conduction_edge_in_hse06_ev": 3.77, "above_valence_edge_in_r2scan_ev": 0.45, "notes_on_hse06": ["Here the spin changes on the atoms beside the Co, and hardly on the Co itself."]}, {"charges": "0/−1", "above_valence_edge_in_hse06_ev": 1.22, "below_conduction_edge_in_hse06_ev": 4.14, "above_valence_edge_in_r2scan_ev": 1.07, "notes_on_hse06": ["Here the spin changes on the atoms beside the Co, and hardly on the Co itself."]}, {"charges": "−1/−2", "above_valence_edge_in_hse06_ev": 2.21, "below_conduction_edge_in_hse06_ev": 3.16, "above_valence_edge_in_r2scan_ev": 1.85}, {"charges": "−2/−3", "above_valence_edge_in_hse06_ev": 4.72, "below_conduction_edge_in_hse06_ev": 0.65, "above_valence_edge_in_r2scan_ev": 3.62}, {"charges": "+1/−1", "above_valence_edge_in_hse06_ev": 1.41, "below_conduction_edge_in_hse06_ev": 3.96, "above_valence_edge_in_r2scan_ev": 0.76}], "vertical_levels": [{"from_charge": "+1", "to_charge": "0", "above_valence_edge_in_hse06_ev": 3.34, "below_conduction_edge_in_hse06_ev": 2.02}, {"from_charge": "0", "to_charge": "−1", "above_valence_edge_in_hse06_ev": 2.67, "below_conduction_edge_in_hse06_ev": 2.7}, {"from_charge": "−1", "to_charge": "0", "above_valence_edge_in_hse06_ev": 0.06, "below_conduction_edge_in_hse06_ev": 5.31}, {"from_charge": "−1", "to_charge": "−2", "above_valence_edge_in_hse06_ev": 3.46, "below_conduction_edge_in_hse06_ev": 1.9}, {"from_charge": "−2", "to_charge": "−1", "above_valence_edge_in_hse06_ev": 1.09, "below_conduction_edge_in_hse06_ev": 4.27}, {"from_charge": "−3", "to_charge": "−2", "above_valence_edge_in_hse06_ev": 3.56, "below_conduction_edge_in_hse06_ev": 1.8}], "u_by_charge_in_hse06_ev": {"−2": 2.51}, "gained_by_the_glass_itself_in_hse06_ev": 0.45, "gained_by_the_glass_itself_in_r2scan_ev": 0.42, "states_in_hse06": [{"charge": "+1", "unpaired_electrons": 4, "carriers": "on or beside the defect", "lowest_of_the_charges_tried_at_fermi_levels": "below 1.41 eV", "formation_energy_in_r2scan_ev": 8.16, "correction_included_in_hse06_ev": -0.09, "bonds_of_the_added_Co": "O at 1.75, O at 1.90, O at 2.03, O at 2.16, O at 2.17 Å", "new_bonds_between_anions": ["O50–O73 at 1.46 Å"], "atoms_with_most_spin": [{"atom": "Co110", "spin": 3.12}, {"atom": "O45", "spin": 0.38, "from_the_added_atom_angstrom": 1.8, "bonds": "Co at 1.75, La at 2.35, La at 2.53 Å"}, {"atom": "O49", "spin": 0.19, "from_the_added_atom_angstrom": 1.9, "bonds": "Co at 1.90, Hf at 2.14, Hf at 2.22, La at 3.07 Å"}], "other_minima": [{"uncorrected_energy_over_this_in_hse06_ev": 0.67, "unpaired_electrons": 4, "carriers": "some trapped elsewhere in the film"}, {"uncorrected_energy_over_this_in_hse06_ev": 0.73, "unpaired_electrons": 4}, {"uncorrected_energy_over_this_in_hse06_ev": 0.84, "unpaired_electrons": 2}, {"uncorrected_energy_over_this_in_hse06_ev": 0.86, "unpaired_electrons": 4}, {"uncorrected_energy_over_this_in_hse06_ev": 0.91, "unpaired_electrons": 2}, {"uncorrected_energy_over_this_in_hse06_ev": 1.11, "unpaired_electrons": 2}], "unpaired_electrons_tried_in_either_method": [0, 2, 4], "starts": {"HSE06": 8, "r²SCAN": 25}, "largest_force_ev_per_angstrom": 0.037, "relaxed_positions_of_atoms_that_moved_over_0.15_angstrom": {"Hf1": [10.89, 8.58, 1.02], "Hf6": [4.42, 6.4, 11.32], "Hf11": [0.13, 7.36, 3.77], "Hf14": [8.38, 10.35, 10.86], "Hf17": [5.3, 6.99, 8.16], "Hf19": [2.62, 6.6, 5.55], "La21": [3.45, 4.05, 7.55], "La22": [8.03, 9.39, 7.46], "La24": [4.98, 10.03, 10.77], "La27": [2.59, 4.06, 2.81], "La28": [5.7, 9.81, 4.56], "La29": [3.23, 7.9, 2.32], "La30": [7.84, 4.49, 7.56], "La31": [3.29, 9.68, 7.09], "La35": [11.63, 9.72, 6.49], "La36": [8.4, 2.86, 11.24], "La37": [5.43, 1.92, 4.73], "La39": [5.84, 5.78, 4.73], "O40": [1.84, 6.29, 3.59], "O41": [7.2, 2.67, 6.05], "O42": [3.32, 7.35, 7.35], "O43": [3.87, 10.93, 5.34], "O45": [1.02, 4.48, 1.11], "O46": [5.78, 3.97, 3.33], "O49": [10.31, 5.34, 11.82], "O50": [2.56, 7.06, -0.33], "O51": [5.4, 8.64, 2.46], "O53": [4.18, 7.6, 4.65], "O58": [7.98, 5.77, 5.7], "O62": [5.49, 5.24, 7.09], "O64": [6.95, 10.66, 9.45], "O68": [8.03, 6.67, 3.03], "O69": [0.96, 0.97, 9.78], "O70": [9.09, 7.67, 0.86], "O73": [3.48, 8.16, -0.07], "O74": [3.44, 1.89, 3.43], "O75": [5.15, 4.5, 11.4], "O76": [1.52, 5.44, 6.93], "O78": [-0.11, 7.83, 11.42], "O82": [7.27, 6.72, 8.38], "O84": [0.87, 3.06, 4.19], "O85": [3.84, 5.8, 9.42], "O86": [0.74, 8.77, 2.25], "O87": [4.13, 5.64, 1.59], "O92": [10.39, 10.0, 11.31], "O96": [5.45, 7.7, 10.08], "O97": [10.6, 10.37, 2.23], "O98": [6.28, 6.56, 0.62], "O99": [2.69, 10.73, 2.25], "O101": [11.22, 6.68, 1.99], "O102": [10.97, 6.17, 4.88], "O103": [10.56, 10.46, 8.5], "O107": [7.03, 9.29, 11.8], "O108": [1.24, 8.17, 5.34], "O109": [3.6, 4.84, 5.15], "Co110": [0.12, 5.73, 0.27]}}, {"charge": "0", "unpaired_electrons": 5, "carriers": "on or beside the defect", "formation_energy_in_r2scan_ev": 8.61, "bonds_of_the_added_Co": "O at 1.76, O at 1.95, O at 2.04, O at 2.13, O at 2.22, O at 2.28 Å", "atoms_with_most_spin": [{"atom": "Co110", "spin": 3.13}, {"atom": "O50", "spin": 0.84, "from_the_added_atom_angstrom": 2.0, "bonds": "Co at 2.04, Hf at 2.13, La at 2.60 Å"}, {"atom": "O45", "spin": 0.43, "from_the_added_atom_angstrom": 1.8, "bonds": "Co at 1.76, La at 2.37, La at 2.49 Å"}, {"atom": "O44", "spin": 0.16, "from_the_added_atom_angstrom": 2.1, "bonds": "Hf at 2.07, Co at 2.13, La at 2.44, La at 2.47 Å"}], "other_minima": [{"uncorrected_energy_over_this_in_hse06_ev": 0.04, "unpaired_electrons": 3}, {"uncorrected_energy_over_this_in_hse06_ev": 0.14, "unpaired_electrons": 3}, {"uncorrected_energy_over_this_in_hse06_ev": 0.37, "unpaired_electrons": 1}, {"uncorrected_energy_over_this_in_hse06_ev": 0.51, "unpaired_electrons": 3}, {"uncorrected_energy_over_this_in_hse06_ev": 2.82, "unpaired_electrons": 5, "carriers": "some trapped elsewhere in the film"}], "unpaired_electrons_tried_in_either_method": [1, 3, 5], "starts": {"HSE06": 6, "r²SCAN": 26}, "largest_force_ev_per_angstrom": 0.018, "relaxed_positions_of_atoms_that_moved_over_0.15_angstrom": {"Hf1": [10.92, 8.59, 0.98], "Hf6": [4.28, 6.47, 11.37], "Hf11": [0.14, 7.37, 3.76], "Hf14": [8.35, 10.33, 10.88], "Hf17": [5.27, 7.0, 8.18], "Hf19": [2.62, 6.6, 5.54], "La21": [3.44, 4.05, 7.58], "La22": [8.02, 9.34, 7.5], "La27": [2.57, 4.07, 2.8], "La28": [5.69, 9.82, 4.63], "La29": [3.26, 7.97, 2.32], "La30": [7.83, 4.51, 7.57], "La31": [3.24, 9.67, 7.12], "La36": [8.37, 2.86, 11.23], "La37": [5.43, 1.97, 4.75], "La39": [5.82, 5.79, 4.74], "O40": [1.85, 6.29, 3.58], "O42": [3.29, 7.34, 7.36], "O43": [3.83, 10.93, 5.37], "O45": [0.84, 4.29, 1.19], "O46": [5.82, 3.98, 3.32], "O50": [2.17, 6.23, -0.34], "O51": [5.47, 8.63, 2.59], "O53": [4.19, 7.59, 4.71], "O58": [7.96, 5.79, 5.71], "O62": [5.48, 5.24, 7.11], "O64": [6.96, 10.64, 9.45], "O68": [8.14, 6.71, 3.04], "O70": [9.11, 7.69, 0.84], "O71": [8.63, 1.19, 7.84], "O73": [3.63, 8.14, 0.07], "O76": [1.52, 5.43, 6.91], "O78": [-0.07, 7.93, 11.36], "O82": [7.25, 6.76, 8.37], "O84": [0.86, 3.06, 4.21], "O85": [3.81, 5.84, 9.41], "O86": [0.76, 8.79, 2.25], "O87": [4.13, 5.64, 1.66], "O92": [10.37, 10.04, 11.3], "O96": [5.44, 7.68, 10.11], "O97": [10.61, 10.36, 2.23], "O99": [2.7, 10.75, 2.28], "O101": [11.27, 6.71, 1.97], "O102": [10.97, 6.17, 4.86], "O107": [7.0, 9.28, 11.83], "O108": [1.25, 8.18, 5.34], "O109": [3.61, 4.83, 5.16], "Co110": [0.3, 5.65, 0.22]}}, {"charge": "−1", "unpaired_electrons": 4, "carriers": "on or beside the defect", "lowest_of_the_charges_tried_at_fermi_levels": "above 1.41 eV and below 2.21 eV", "formation_energy_in_r2scan_ev": 9.68, "correction_included_in_hse06_ev": 0.24, "bonds_of_the_added_Co": "O at 1.81, O at 1.90, O at 1.93, O at 2.17 Å", "atoms_with_most_spin": [{"atom": "Co110", "spin": 3.14}, {"atom": "O50", "spin": 0.28, "from_the_added_atom_angstrom": 1.8, "bonds": "Co at 1.81, Hf at 2.06, La at 2.64 Å"}, {"atom": "O45", "spin": 0.18, "from_the_added_atom_angstrom": 1.9, "bonds": "Co at 1.90, La at 2.28, La at 2.36 Å"}, {"atom": "O49", "spin": 0.16, "from_the_added_atom_angstrom": 1.9, "bonds": "Co at 1.93, Hf at 2.13, Hf at 2.18 Å"}], "unpaired_electrons_tried_in_either_method": [0, 2, 4], "starts": {"HSE06": 2, "r²SCAN": 22}, "largest_force_ev_per_angstrom": 0.014, "relaxed_positions_of_atoms_that_moved_over_0.15_angstrom": {"Hf1": [10.97, 8.58, 0.94], "Hf3": [9.55, 5.57, 1.77], "Hf6": [4.14, 6.44, 11.43], "Hf8": [6.07, 4.52, 1.4], "Hf11": [0.15, 7.36, 3.75], "Hf14": [8.34, 10.33, 10.89], "Hf17": [5.23, 6.99, 8.22], "Hf19": [2.59, 6.57, 5.57], "La21": [3.41, 4.05, 7.62], "La22": [8.01, 9.31, 7.51], "La27": [2.49, 4.05, 2.71], "La29": [3.29, 7.97, 2.35], "La37": [5.44, 2.03, 4.74], "La39": [5.78, 5.83, 4.76], "O40": [1.84, 6.26, 3.61], "O42": [3.27, 7.32, 7.39], "O43": [3.82, 10.92, 5.36], "O44": [0.63, 4.64, 10.19], "O46": [5.88, 4.03, 3.33], "O49": [10.52, 5.39, 11.79], "O50": [2.11, 6.1, -0.21], "O51": [5.54, 8.54, 2.7], "O53": [4.15, 7.61, 4.76], "O58": [7.93, 5.84, 5.71], "O62": [5.47, 5.23, 7.15], "O64": [6.96, 10.63, 9.45], "O70": [9.15, 7.66, 0.79], "O71": [8.61, 1.19, 7.82], "O73": [3.77, 8.19, 0.17], "O76": [1.5, 5.42, 6.95], "O82": [7.23, 6.78, 8.38], "O84": [0.86, 3.04, 4.22], "O85": [3.75, 5.82, 9.44], "O86": [0.79, 8.77, 2.25], "O87": [4.14, 5.63, 1.69], "O92": [10.33, 10.07, 11.29], "O96": [5.39, 7.63, 10.15], "O97": [10.64, 10.32, 2.22], "O99": [2.74, 10.73, 2.32], "O101": [11.31, 6.71, 1.95], "O102": [10.98, 6.17, 4.86], "O103": [10.53, 10.48, 8.48], "O107": [7.01, 9.26, 11.85], "O108": [1.25, 8.18, 5.33], "O109": [3.62, 4.83, 5.21], "Co110": [0.43, 5.53, 0.18]}}, {"charge": "−2", "unpaired_electrons": 3, "carriers": "on or beside the defect", "lowest_of_the_charges_tried_at_fermi_levels": "above 2.21 eV and below 4.72 eV", "formation_energy_in_r2scan_ev": 11.53, "correction_included_in_hse06_ev": 0.62, "bonds_of_the_added_Co": "O at 1.97, O at 1.98, O at 2.06, O at 2.22, O at 2.33 Å", "atoms_with_most_spin": [{"atom": "Co110", "spin": 2.72}], "unpaired_electrons_tried_in_either_method": [1, 3], "starts": {"HSE06": 1, "r²SCAN": 19}, "largest_force_ev_per_angstrom": 0.02, "relaxed_positions_of_atoms_that_moved_over_0.15_angstrom": {"Hf1": [10.94, 8.62, 0.97], "Hf3": [9.55, 5.56, 1.73], "Hf6": [4.13, 6.44, 11.39], "Hf8": [6.04, 4.53, 1.39], "Hf11": [0.16, 7.38, 3.76], "Hf14": [8.34, 10.33, 10.88], "Hf17": [5.24, 6.98, 8.19], "Hf19": [2.61, 6.57, 5.55], "La21": [3.43, 4.05, 7.59], "La22": [8.01, 9.27, 7.51], "La27": [2.49, 4.05, 2.71], "La29": [3.31, 7.98, 2.34], "La36": [8.36, 2.88, 11.22], "La39": [5.8, 5.84, 4.74], "O40": [1.85, 6.29, 3.58], "O42": [3.28, 7.32, 7.37], "O43": [3.8, 10.9, 5.38], "O44": [0.64, 4.48, 9.86], "O45": [0.81, 4.05, 1.23], "O46": [5.88, 4.04, 3.32], "O49": [10.43, 5.35, 11.76], "O50": [2.19, 6.11, -0.43], "O51": [5.56, 8.56, 2.71], "O53": [4.16, 7.61, 4.74], "O58": [7.95, 5.83, 5.69], "O62": [5.5, 5.24, 7.1], "O64": [6.97, 10.62, 9.43], "O70": [9.15, 7.67, 0.78], "O71": [8.62, 1.19, 7.83], "O73": [3.81, 8.21, 0.18], "O76": [1.52, 5.4, 6.89], "O82": [7.25, 6.82, 8.36], "O84": [0.86, 3.04, 4.23], "O85": [3.85, 5.77, 9.35], "O86": [0.79, 8.79, 2.26], "O87": [4.14, 5.64, 1.66], "O88": [7.86, 10.12, 2.4], "O92": [10.33, 10.09, 11.31], "O96": [5.38, 7.66, 10.1], "O97": [10.65, 10.36, 2.24], "O99": [2.75, 10.74, 2.32], "O101": [11.28, 6.74, 1.97], "O102": [11.0, 6.17, 4.86], "O103": [10.55, 10.47, 8.5], "O107": [7.02, 9.28, 11.84], "O108": [1.26, 8.19, 5.34], "O109": [3.65, 4.84, 5.18], "Co110": [0.4, 5.74, 0.33]}}, {"charge": "−3", "unpaired_electrons": 2, "carriers": "on or beside the defect", "lowest_of_the_charges_tried_at_fermi_levels": "above 4.72 eV", "formation_energy_in_r2scan_ev": 15.15, "correction_included_in_hse06_ev": 1.14, "bonds_of_the_added_Co": "O at 1.97, O at 2.17, O at 2.18, O at 2.31 Å", "atoms_with_most_spin": [{"atom": "Co110", "spin": 1.97}], "other_minima": [{"uncorrected_energy_over_this_in_hse06_ev": 0.0, "unpaired_electrons": 4, "carriers": "some trapped elsewhere in the film"}], "unpaired_electrons_tried_in_either_method": [0, 2, 4], "starts": {"HSE06": 2, "r²SCAN": 19}, "largest_force_ev_per_angstrom": 0.039, "relaxed_positions_of_atoms_that_moved_over_0.15_angstrom": {"Hf1": [10.96, 8.59, 0.93], "Hf6": [4.12, 6.41, 11.38], "Hf8": [6.02, 4.52, 1.41], "Hf11": [0.14, 7.38, 3.76], "Hf12": [0.71, 10.81, 2.54], "Hf14": [8.3, 10.35, 10.88], "Hf17": [5.23, 6.99, 8.18], "Hf19": [2.59, 6.58, 5.57], "La21": [3.4, 4.06, 7.59], "La22": [7.99, 9.31, 7.49], "La23": [11.01, 2.34, 2.73], "La27": [2.43, 4.07, 2.67], "La29": [3.29, 7.96, 2.33], "La32": [1.02, 2.73, 11.35], "La36": [8.37, 2.91, 11.24], "La38": [11.67, 4.15, 6.0], "La39": [5.78, 5.86, 4.74], "O40": [1.83, 6.28, 3.6], "O42": [3.27, 7.33, 7.38], "O43": [3.8, 10.92, 5.37], "O44": [0.64, 4.41, 9.64], "O45": [0.57, 3.7, 1.42], "O46": [5.9, 4.04, 3.35], "O48": [10.23, 4.14, 7.83], "O49": [10.38, 5.19, 11.81], "O50": [2.21, 5.87, -0.4], "O51": [5.55, 8.55, 2.69], "O53": [4.15, 7.63, 4.75], "O54": [0.51, 0.92, 1.29], "O55": [0.36, 11.39, 4.34], "O57": [7.92, 4.64, 0.85], "O58": [7.93, 5.86, 5.69], "O62": [5.48, 5.26, 7.1], "O64": [6.9, 10.62, 9.44], "O66": [8.84, 8.72, 9.66], "O70": [9.14, 7.64, 0.72], "O72": [10.59, 8.69, 4.25], "O73": [3.72, 8.16, 0.14], "O76": [1.5, 5.42, 6.89], "O78": [0.08, 8.25, 11.3], "O82": [7.23, 6.83, 8.35], "O83": [0.64, 8.67, 8.44], "O84": [0.86, 3.07, 4.26], "O85": [3.84, 5.77, 9.35], "O86": [0.82, 8.75, 2.25], "O87": [4.14, 5.63, 1.69], "O88": [7.86, 10.12, 2.38], "O91": [10.88, 6.76, 9.37], "O92": [10.27, 10.09, 11.31], "O96": [5.36, 7.66, 10.1], "O97": [10.66, 10.29, 2.22], "O99": [2.79, 10.72, 2.34], "O101": [11.21, 6.77, 2.02], "O102": [10.99, 6.18, 4.89], "O103": [10.56, 10.49, 8.48], "O106": [10.47, 2.01, 5.91], "O107": [6.98, 9.28, 11.84], "O108": [1.27, 8.21, 5.33], "O109": [3.64, 4.86, 5.18], "Co110": [0.44, 5.63, 0.42]}}]}